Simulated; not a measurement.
{"formula": "MgZr3Ru2", "space_group": "P4/mmm", "property": "Mössbauer parameters", "of": {"nucleus": "99Ru"}, "method": {"name": "r²SCAN", "program": "dft", "known_error": "In our tests its isomer shifts missed 11 measured ones by 0.06 mm/s on average, of a range of 1.9."}, "notes": ["The parameters are for atoms at rest. Velocities are for the γ ray of 89.4 keV. The coupling is eQVzz, for the excited level's tabulated quadrupole moment Q of +231 mb (Stone, IAEA, INDC(NDS)-0833, 2021).", "The isomer shift is against Ru metal, from the density at the nucleus by a straight line that is fitted to the measured shifts of 11 sites. Four of those are complex ions, which we calculated in salts of our own choice. We haven't compared this nucleus's calculated couplings with measured ones."], "structure": {"cell": {"a": 3.296, "c": 10.3}, "sites": [["Mg", "1a", 0, 0, 0], ["Zr", "1d", 0.5, 0.5, 0.5], ["Zr", "2h", 0.5, 0.5, 0.1878], ["Ru", "2g", 0, 0, 0.3414]], "relaxed_in": "r²SCAN", "starting_structure": "a calculated one from the Alexandria database"}, "values": {"sites": {"Ru": {"isomer_shift_mm_per_s": -0.01, "quadrupole_coupling_mm_per_s": -0.2, "Vzz_1e21_V_per_m2": -2.64, "asymmetry": 0, "Vzz_axis": "along c"}}}, "ground_state": {"method": "r²SCAN", "program": "dft", "energy_above_hull_meV_per_atom": 63, "magnetic_order": "none"}, "notes_on_the_results": {"notes": ["By Löwdin's projections, Ru's d orbitals hold 7.42 electrons, and dxy + dx²−y² − (dxz + dyz)/2 − dz² is −0.03, with z along the axis of Vzz. These counts move charge from anions to cations, so they compare only between sites with like neighbours, and to about 0.03 electron. A positive imbalance makes Vzz more positive, but uneven p orbitals, which aren't counted, often outweigh it."]}, "run_times": {"this_property": ["r²SCAN single point with electric field gradients (6 atoms, 3,528 k-points): 10 s on 16 vCPUs (AMD EPYC).", "r²SCAN single point with electric field gradients (6 atoms, 1,600 k-points): 15 s on 4 vCPUs (AMD EPYC).", "r²SCAN single point (6 atoms, 768 k-points): 12 s on 4 vCPUs (AMD EPYC).", "Together these used 4.5 vCPU-minutes."]}}